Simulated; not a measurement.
{"formula": "TlCr(SO4)2", "space_group": "C2/m", "property": "refractive index and optical absorption", "method": {"name": "r²SCAN+U by independent particles, moved to HSE06's gap, without excitons, local fields, phonons or spin–orbit coupling", "program": "dft", "known_error": "We have no test on magnets, and in our tests on 54 other crystals with direct gaps over 1.2 eV, it missed the refractive index measured below the gap by 3% on average."}, "notes": ["In a magnet one shift for all transitions is crude, and those within an ion's own shell, which colour many such crystals, are missing. If p, d or f levels of Tl form a band edge, spin–orbit coupling mixes them, which can brighten a weak or forbidden transition, though not one that parity forbids, and can shrink the spread between polarisations.", "The onsets share the error of HSE06's gap. In our tests on 44 magnetic insulators of 3d metals, HSE06 missed the measured gap, mostly an edge of absorption, by 0.7 eV on average, and was usually too wide.", "The remaining notes are on the crystal's structure and ground state.", "In our tests on oxides, the gap in r²SCAN with a U missed measured ones by 0.5 eV on average, and was about as often too wide as too narrow.", "r²SCAN+U can choose the wrong magnetic order, or give one to a crystal that really has none."], "structure": {"cell": {"a": 8.093, "b": 5.157, "c": 8.197, "beta": 96.19}, "sites": [["Tl", "2a", 0, 0, 0], ["Cr", "2c", 0, 0, 0.5], ["S", "4i", 0.3756, 0, 0.6892], ["O", "4i", 0.2417, 0, 0.552], ["O", "4i", 0.3189, 0, 0.8509], ["O", "8j", 0.0181, 0.2661, 0.3278]], "relaxed_in": "r²SCAN+U (U = 1 eV on Cr)", "starting_structure": "a calculated one from the Alexandria database"}, "values": {"refractive_index_at_long_wavelengths": 1.73, "electronic_permittivity": 3.01, "refractive_index_at_589_nm": 1.76, "refractive_index_at_589_nm_by_polarisation": {"nearly perpendicular to the bc plane": 1.74, "along b": 1.76, "at 8° from c": 1.77}, "birefringence_at_long_wavelengths": 0.026, "birefringence_at_589_nm": 0.027, "abbe_number": 43, "onset_of_direct_absorption_at_1_per_μm_eV": 5.07, "onset_above_band_gap_eV": 0.18, "onset_of_direct_absorption_at_10_per_μm_eV": 5.67, "direct_absorption_at_589_nm_per_μm": 0, "efficiency_of_an_ideal_solar_cell_0.5_μm_thick_by_direct_absorption_percent": 0.0}, "ground_state": {"method": "r²SCAN+U", "program": "dft", "energy_above_hull_meV_per_atom": 0, "magnetic_order": "antiferromagnetic"}, "notes_on_the_results": {"notes": ["Every transition is moved up by 1.54 eV, which makes the least direct gap 4.95 eV, as in HSE06. The band gap in HSE06 is 4.89 eV, and without phonons nothing is absorbed between the two.", "The transition across r²SCAN+U's least direct gap is forbidden or nearly so: its Kane energy 2|p|²/m is under 0.01 eV. The first transition at that point whose mean Kane energy is 1 eV or more lies 2.75 eV higher.", "Some polarisation reaches 1 per μm at 5.01 eV, and at 5.51 eV all of them do, a spread of 0.50 eV. The first polarisation lies at 25° from b and the last at 44° from c, 50° apart. In between, the strongest absorption falls back to 0.12 per μm, at 5.39 eV.", "Up to 12 eV, the mean ε₂, smoothed by 0.1 eV, has 6 peaks, of which the lowest in energy and the most prominent are 1.4 at 5.8 eV, 1.7 at 6.2 eV, 2.6 at 7.7 eV and 3.9 at 9.6 eV."]}, "run_times": {"this_property": ["HSE06 single point with band energies (24 atoms, 16 k-points, bands at 7 k-points, spin-polarised): 51 s on 16 vCPUs (Intel Xeon).", "r²SCAN+U single point with independent-particle optics (24 atoms, 128 k-points, 170 bands, k·p interpolation between the k-points, spin-polarised): 1.7 min on 16 vCPUs (Intel Xeon).", "r²SCAN+U single point with independent-particle optics (24 atoms, 128 k-points, 1 k-point for the optics, 48 empty bands, spin-polarised): 53 s on 16 vCPUs (Intel Xeon).", "Together these used 55 vCPU-minutes."]}}